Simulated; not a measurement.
{"formula": "Ca3Ag2Zn4", "space_group": "C2/m", "property": "Bader charges", "method": {"name": "r²SCAN, with Bader's analysis of the density", "program": "our DFT code", "known_error": "In our tests on over 100 crystals, our DFT code's and VASP's mean charges of an element differed by 0.01 e in the median, and by about 0.3 e at most, in perchlorates, where our DFT code's match a calculation with all the electrons."}, "notes": ["Sites are numbered by element in the order of the structure's list, and are given only where an element's atoms differ by 0.05 e or more.", "A Bader charge is not an oxidation state: in a salt it's usually smaller, and in an alloy it also counts how the atoms share the space.", "Our own script averages the atoms' charges, and gives any maximum of the density on a bond between two like atoms of a non-metal or metalloid to those atoms.", "Electrons between the atoms, as in an electride, count as an atom's unless the density has a maximum there."], "values": {"mean_charges_e": {"Ca": 1.36, "Ag": -1.01, "Zn": -0.51}, "charges_of_unlike_sites_e": {"Zn1": -0.62, "Zn2": -0.41}, "mean_basin_volumes_Å3": {"Ca": 15.9, "Ag": 28.9, "Zn": 23.6}}, "structure": {"cell": {"a": 10.622, "b": 4.506, "c": 8.689, "beta": 105.91}, "sites": [["Ca", "2a", 0, 0, 0], ["Ca", "4i", 0.3832, 0, 0.6256], ["Ag", "4i", 0.2973, 0, 0.24], ["Zn", "4i", 0.0894, 0, 0.6324], ["Zn", "4i", 0.2706, 0, 0.9255]], "relaxed_in": "r²SCAN", "starting_structure": "a calculated one from the Alexandria database"}, "ground_state": {"method": "r²SCAN", "program": "our DFT code", "energy_above_hull_meV_per_atom": 46, "magnetic_order": "none"}, "run_times": {"this_property": ["Our DFT code, r²SCAN single point with Bader charges (9 atoms, 480 k-points): 8 s on 16 vCPUs (AMD EPYC)."]}}